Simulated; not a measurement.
{"material": "amorphous Si₇₈B₁₂Al₁₀ oxynitride with 16% N", "family": "silicate glasses and oxynitrides", "design": {"base": "Si", "second": "B", "second_percent": 12, "third": "Al", "third_percent": 10, "fourth": null, "fourth_percent": 0, "nitrogen": 16}, "nominal_atomic_percent": {"Al": 3.64, "B": 4.36, "N": 10.18, "O": 53.45, "Si": 28.36}, "method": "One cell of this glass, which learned potentials quenched from the melt and DFT then relaxed. One cell's values scatter about the glass's. Springs kept the hot anions from pairing. So fast a quench leaves more disorder than a real glass has, and the composition may really crystallise or unmix. VASP then calculated the cells in r²SCAN+rVV10 at one k-point, without spin. A cell counts as relaxed if no force is over 0.15 eV/Å. A learned potential proposes how the ions follow a strain or a field, and directions in which it slides are pinned. That can leave one cell's modulus a fifth too high. The moduli are Voigt's averages, an upper bound. Neighbours are counted within 1.32 times the cation's usual distance to its three nearest anions, and their means are over the cations. The mean bond length averages each kind of bond's median. The formation energy is from the elements' crystals and molecules, whose runs had their own cutoff and k-meshes, with no correction. The electrons' responses are plain r²SCAN's. The spectrum is of independent electrons on a finer mesh, with the empty bands raised by HSE06's shift. Tauc's line is fitted where α is 30,000 to 200,000 per cm, and no gap is given where it ends well below the cells' lowest transitions. The index is at 633 nm, from ε∞ in a finite field, with that spectrum's dispersion.", "check_against_measurements": {"summary": "Against measurements on dense films and bulk glasses of oxides and oxynitrides, this method's mean error, and its root-mean-square error in a change, were: density 1% low and 5% (45 cases); Young's modulus 18% low and 21% (29 cases); index 1% high and 3% (34 cases); dielectric constant κ 3% low and 37% (76 cases); Tauc gap 13% low and 23% (31 cases, and 1 with no value). Over amorphous materials of all sorts, they were 1% high and 2% for 50 bond lengths, and 1% high and 13% for 53 coordination numbers. No formation energy or thermal conductivity was compared.", "properties": {"density": {"bar": "met", "least_change_taken_as_resolved": "12%"}, "Young's modulus": {"bar": "missed, with an error in a change of 21% (23% among films), against a bar of 11% and 64% for predicting no change", "least_change_taken_as_resolved": "26%"}, "refractive index": {"bar": "missed, with an error in a change of 4.1% among films, against a bar of 3.5% and 19% for predicting no change", "least_change_taken_as_resolved": "7%"}, "dielectric constant κ": {"bar": "missed, with an error in a change of 37% (45% among films), against a bar of 15% and 90% for predicting no change", "least_change_taken_as_resolved": "57%"}, "Tauc gap": {"bar": "missed, with an error in a change of 23%, against a bar of 9% and 39% for predicting no change", "least_change_taken_as_resolved": "26%"}, "mean bond length": {"bar": "missed, with an error in a change of 2.7% among films, against a bar of 2% and 22% for predicting no change", "least_change_taken_as_resolved": "4%"}, "mean coordination number": {"bar": "missed, with an error in a change of 13% (15% among films), against a bar of 10% and 69% for predicting no change", "least_change_taken_as_resolved": "17%"}}}, "caution": "Some of these results are doubtful; see the notes after them.", "atoms_in_the_cell": {"Al": 4, "B": 4, "N": 10, "O": 53, "Si": 28}, "density_g_per_cm3": 2.342, "youngs_modulus_gpa": 81.719, "mean_coordination": 3.861, "mean_bond_length_angstrom": 1.637, "formation_energy_ev_per_atom": -2.591, "static_dielectric_constant": 4.324, "refractive_index": 1.55, "tauc_gap_ev": 6.613, "bulk_modulus_gpa": 57.318, "shear_modulus_gpa": 32.367, "electronic_dielectric_constant": 2.37, "hse06_gap_between_levels_at_gamma_ev": 5.152, "failures": [], "structure_from_the_learned_potential": {"cubic_cell_side_angstrom": 11.11, "positions_angstrom": {"Al": [[7.518, 0.259, 4.128], [5.576, 6.472, 7.435], [3.183, 10.618, 5.112], [1.147, 5.69, 11.105]], "B": [[7.203, 8.506, 3.767], [8.312, 5.632, 0.339], [0.848, 0.121, 0.887], [4.539, 1.648, 6.242]], "N": [[8.596, 4.535, 1.008], [2.851, 5.243, 10.606], [0.644, 0.74, 2.149], [10.449, 4.796, 3.315], [0.352, 4.109, 5.46], [0.2, 1.572, 4.343], [4.286, 2.793, 7.077], [9.621, 2.497, 1.967], [10.296, 1.84, 6.839], [3.097, 0.883, 3.808]], "O": [[5.185, 2.294, 5.047], [1.117, 6.288, 9.171], [7.083, 10.246, 7.31], [1.718, 9.867, 5.632], [3.814, 4.326, 4.654], [7.287, 0.432, 9.668], [6.921, 2.258, 1.152], [8.328, 7.76, 3.78], [7.963, 2.33, 7.888], [5.959, 0.523, 3.395], [4.216, 9.404, 4.491], [3.643, 8.174, 2.176], [1.903, 5.746, 3.706], [4.179, 0.393, 6.302], [2.773, 8.239, 10.815], [4.877, 1.177, 11.058], [3.874, 5.193, 2.082], [2.993, 10.828, 10.016], [4.006, 6.422, 8.306], [4.605, 2.479, 2.273], [9.007, 0.218, 3.202], [8.102, 6.71, 10.838], [10.668, 8.43, 4.869], [7.675, 8.868, 9.44], [2.363, 4.439, 7.937], [7.01, 6.464, 8.48], [5.852, 7.971, 6.525], [8.748, 2.468, 10.406], [1.035, 0.24, 8.289], [0.575, 7.931, 7.174], [0.976, 9.87, 0.863], [0.628, 7.199, 0.666], [6.129, 8.26, 3.018], [9.638, 0.445, 8.921], [5.698, 5.056, 6.368], [0.899, 0.904, 10.869], [7.862, 1.176, 5.528], [1.812, 2.191, 6.54], [0.437, 8.763, 9.673], [1.746, 3.225, 3.085], [5.157, 3.954, 0.182], [8.758, 3.604, 5.511], [8.476, 8.217, 6.383], [9.667, 7.111, 8.82], [9.476, 6.086, 5.48], [7.145, 9.602, 4.725], [4.912, 6.784, 0.309], [5.284, 10.213, 9.174], [10.45, 10.209, 6.752], [4.327, 6.779, 4.201], [4.85, 9.62, 0.455], [0.186, 4.47, 0.723], [2.519, 2.155, 9.142]], "Si": [[4.098, 8.183, 0.626], [7.05, 8.985, 6.318], [1.848, 0.75, 9.574], [0.383, 2.428, 5.801], [10.278, 1.183, 2.953], [8.67, 2.222, 6.407], [0.963, 4.442, 3.858], [3.509, 5.533, 3.612], [4.802, 3.874, 5.84], [4.212, 5.278, 0.495], [0.122, 7.546, 8.658], [1.612, 1.564, 3.311], [8.099, 7.315, 9.237], [2.756, 5.652, 8.945], [10.164, 4.141, 1.804], [8.386, 2.771, 0.834], [6.864, 10.178, 8.912], [4.528, 10.796, 10.482], [8.422, 1.473, 9.192], [4.544, 8.233, 3.519], [2.706, 2.886, 7.713], [5.346, 2.461, 0.835], [0.387, 9.154, 6.083], [9.297, 7.628, 5.112], [9.894, 4.632, 4.967], [10.662, 0.394, 7.68], [4.679, 1.472, 3.541], [1.195, 8.545, 11.104]]}}, "structure_relaxed_by_dft": {"cubic_cell_side_angstrom": 11.093, "positions_angstrom": {"Al": [[7.506, 0.252, 4.123], [5.577, 6.461, 7.411], [3.193, 10.603, 5.116], [1.144, 5.672, 11.079]], "B": [[7.192, 8.489, 3.747], [8.293, 5.621, 0.347], [0.842, 0.122, 0.893], [4.555, 1.639, 6.249]], "N": [[8.572, 4.522, 1.021], [2.85, 5.225, 10.582], [0.643, 0.725, 2.164], [10.423, 4.789, 3.316], [0.355, 4.109, 5.461], [0.198, 1.562, 4.351], [4.286, 2.786, 7.071], [9.605, 2.488, 1.978], [10.277, 1.849, 6.845], [3.097, 0.895, 3.824]], "O": [[5.194, 2.309, 5.035], [1.121, 6.279, 9.151], [7.073, 10.241, 7.293], [1.724, 9.867, 5.627], [3.789, 4.319, 4.661], [7.252, 0.432, 9.664], [6.911, 2.235, 1.152], [8.318, 7.744, 3.767], [7.933, 2.33, 7.881], [5.951, 0.529, 3.392], [4.217, 9.394, 4.477], [3.629, 8.158, 2.167], [1.893, 5.744, 3.693], [4.217, 0.379, 6.289], [2.77, 8.226, 10.79], [4.854, 1.181, 11.035], [3.872, 5.179, 2.081], [2.974, 10.812, 10.013], [4.01, 6.413, 8.278], [4.599, 2.483, 2.272], [8.991, 0.203, 3.199], [8.093, 6.699, 10.821], [10.664, 8.423, 4.846], [7.657, 8.856, 9.427], [2.362, 4.438, 7.907], [6.997, 6.449, 8.467], [5.851, 7.958, 6.502], [8.74, 2.467, 10.393], [1.021, 0.239, 8.286], [0.583, 7.922, 7.153], [0.974, 9.857, 0.857], [0.62, 7.18, 0.653], [6.118, 8.236, 3.002], [9.595, 0.428, 8.904], [5.707, 5.04, 6.348], [0.887, 0.916, 10.863], [7.845, 1.177, 5.521], [1.815, 2.183, 6.533], [0.437, 8.756, 9.649], [1.736, 3.217, 3.083], [5.163, 3.95, 0.18], [8.743, 3.604, 5.51], [8.476, 8.224, 6.366], [9.654, 7.101, 8.801], [9.465, 6.085, 5.481], [7.133, 9.591, 4.707], [4.914, 6.77, 0.305], [5.255, 10.191, 9.143], [10.429, 10.197, 6.732], [4.322, 6.765, 4.196], [4.849, 9.605, 0.452], [0.183, 4.457, 0.722], [2.514, 2.155, 9.128]], "Si": [[4.095, 8.168, 0.619], [7.043, 8.98, 6.299], [1.835, 0.756, 9.567], [0.383, 2.43, 5.803], [10.263, 1.172, 2.964], [8.649, 2.223, 6.404], [0.957, 4.437, 3.857], [3.498, 5.522, 3.608], [4.8, 3.863, 5.827], [4.207, 5.267, 0.492], [0.126, 7.535, 8.637], [1.609, 1.556, 3.317], [8.088, 7.303, 9.223], [2.76, 5.645, 8.925], [10.147, 4.131, 1.807], [8.375, 2.76, 0.842], [6.84, 10.162, 8.895], [4.515, 10.778, 10.461], [8.39, 1.469, 9.186], [4.536, 8.217, 3.508], [2.709, 2.884, 7.701], [5.338, 2.455, 0.832], [0.392, 9.146, 6.065], [9.291, 7.623, 5.094], [9.88, 4.632, 4.97], [10.633, 0.392, 7.673], [4.675, 1.481, 3.544], [1.19, 8.531, 11.083]]}}, "notes_on_the_results": {"known_limit": "Over the 6 cells of amorphous Si₇₈B₁₂Al₁₀ oxynitride with 16% N, 4 of the 26 B atoms have only two neighbours. The learned potential's fast quench often leaves such atoms, so boron's coordination here, and the properties that depend on it, needn't be a real glass's."}, "run_times": ["melt and quench on the learned potential PET-MAD-S 1.6 (with VASP's single points, to correct its pressure), 6 runs (99 atoms): 3,047 to 6,303 s each on 4 vCPUs (AMD EPYC, Intel Xeon).", "r²SCAN+rVV10 relaxation in VASP, 6 runs (99 atoms): 192 to 398 s each on 16 vCPUs (AMD EPYC, Intel Xeon).", "r²SCAN response to a field in VASP, 4 runs (99 atoms): 601 to 1,418 s each on 16 vCPUs (AMD EPYC, Intel Xeon).", "r²SCAN response to a field in VASP (again, by damped steps, as the Born charges had missed their sum rule), 3 runs (99 atoms): 1,471 to 1,995 s each on 16 vCPUs (AMD EPYC, Intel Xeon).", "r²SCAN+rVV10 force constants in VASP, 4 runs (99 atoms): 448 to 812 s each on 16 vCPUs (AMD EPYC, Intel Xeon).", "r²SCAN+rVV10 elastic constants in VASP, 6 runs (99 atoms): 485 to 798 s each on 16 vCPUs (AMD EPYC, Intel Xeon).", "HSE06 levels in VASP, 4 runs (99 atoms): 105 to 189 s each on 16 vCPUs (AMD EPYC, Intel Xeon).", "r²SCAN optical spectrum in VASP, 4 runs (99 atoms): 301 to 621 s each on 16 vCPUs (AMD EPYC)."]}